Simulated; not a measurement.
{"formula": "Nb5Si3", "space_group": "P6_3/mcm", "property": "core-level shift in X-ray photoemission", "of": {"line": "Nb 3d", "reference": "niobium, in space group 229"}, "method": {"name": "r²SCAN without spin–orbit coupling, with a core electron lifted to the Fermi level on one atom in a supercell of 96 atoms, and the valence electrons relaxed (ΔSCF). Our own script subtracts the reference crystal's result", "program": "VASP 6.6.1", "known_error": "In our tests on 43 lines of metals it missed the measured shifts by 0.3 eV on average, and Pd's and Pt's in intermetallics were about 0.6 too high."}, "notes": ["The sites of Nb are numbered as the structure lists them, and a value without a site is the mean over its atoms.", "A positive shift is a higher binding energy than the reference's. The initial-state part is from the level's depth in the ground state, and the screening part is positive where the hole is screened less well than in the reference. Satellites, vibrations and surfaces are left out.", "The level's depth is from the crystal's own cell, and the screening part from two runs of the supercell with the same settings, with the hole and without. There the hole's atom is a species of its own, and the others may have softer PAW files.", "The reference was calculated at its measured structure.", "The remaining notes are on the crystal's structure and ground state.", "A real form can lie above another if it is made at high pressure or temperature. DFT can also misrank two forms, as r²SCAN puts rutile above anatase, and hcp Co above bcc."], "structure": {"cell": {"a": 7.557, "c": 5.25}, "sites": [["Nb", "4d", "1/3", "2/3", 0], ["Nb", "6g", 0.2506, 0, 0.25], ["Si", "6g", 0.607, 0, 0.25]], "relaxed_in": "r²SCAN", "starting_structure": "a calculated one from the Materials Project"}, "values": {"binding_energy_from_the_fermi_level_eV": 202.96, "binding_energy_shift_eV": 0.66, "initial_state_part_eV": 0.67, "screening_part_eV": 0.0, "binding_energy_from_the_fermi_level_by_site_eV": {"Nb1": 202.78, "Nb2": 203.09}, "binding_energy_shift_by_site_eV": {"Nb1": 0.48, "Nb2": 0.79}, "initial_state_part_by_site_eV": {"Nb1": 0.34, "Nb2": 0.89}, "screening_part_by_site_eV": {"Nb1": 0.14, "Nb2": -0.1}, "counted_from": "the Fermi level", "reference_counted_from": "the Fermi level"}, "ground_state": {"method": "r²SCAN", "program": "our DFT code", "energy_above_hull_meV_per_atom": 107, "magnetic_order": "none"}, "notes_on_the_results": {"notes": ["The remaining notes are on the crystal's structure and ground state.", "The crystal lies 107 meV per atom above another structure of this formula, a measured one (COD 1528784) in space group I4/mcm."]}, "run_times": {"this_property": ["VASP, r²SCAN ground state with its core levels, 2 runs: 19 s (1 atom, 23×23×23 k-mesh) and 8.7 min (16 atoms, 490 k-points) on 16 vCPUs (AMD EPYC).", "VASP, r²SCAN ΔSCF core-level binding energy from a ground state and a core-hole run, 3 runs: from 7.2 min (27 atoms, 4×4×4 k-mesh) to 43 min (96 atoms, 3×3×3 k-mesh) on 16 vCPUs, summing to 86 min.", "Together these used 25 vCPU-hours.", "Its runs, timed or not, include those on its reference."]}}